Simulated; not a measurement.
{"formula": "Na4FeO4", "space_group": "P-1", "property": "relaxed structure and formation energy", "method": {"name": "r²SCAN+U (U = 2.5 eV on Fe)", "program": "dft", "known_error": "On oxides and halides with a U in our tests, it missed measured formation enthalpies by 0.03 eV per atom and volumes by 1% on average. Its competing phases and elements may have used any of our builds. Put on one zero, their energies agreed within 0.13 meV per atom in nine of ten, but about one magnetic run in fifty ended in another state."}, "notes": ["A learned potential took the relaxation's first steps, and DFT finished it. No distortion of lower symmetry was looked for, except any that an order of spins or orbitals brings, so the crystal may be unstable against one.", "The hull is built from a list of measured and predicted phases of these elements, in the same method. Most of those were relaxed by a learned potential and then loosely by DFT, which in a few left the potential's cell as it was.", "The energies of the metals with a U, and of O₂, F₂ and Cl₂, each have a shift that is fitted to measured formation enthalpies.", "A label such as Na1 counts that element's sites, in the structure's order.", "The formation energy is relative to bcc Na, Fe's fitted energy and O₂'s fitted energy.", "Our list of phases has no other structure of this formula, so none was compared.", "Its gap is called direct or indirect in the zone of the magnetic cell, which is twice as large as the crystal's primitive cell and folds its bands.", "In our tests on oxides, the gap in r²SCAN with a U missed measured ones by 0.5 eV on average, and was about as often too wide as too narrow.", "r²SCAN+U can choose the wrong magnetic order, or give one to a crystal that really has none."], "caution": "Some of these results are doubtful; see the notes after them.", "values": {"formation_energy_eV_per_atom": -1.613, "energy_above_hull_meV_per_atom": 0, "band_gap_eV": 1.06, "gap_is_direct": true, "least_direct_gap_eV": 1.06, "density_g_per_cm3": 2.96, "volume_Å3_per_atom": 13.21, "magnetic_order": "antiferromagnetic", "kind_of_order_is_decided_in_this_method": true, "net_moment_μB_per_formula_unit": 0.0, "dimensions_of_bonding": 3, "is_polar": false, "nearest_neighbours_Å": {"Fe–O": 1.79, "Na–O": 2.28}, "neighbours": {"Na1": "6 O (5 at 2.32 to 2.50 and 1 at 2.97 Å), 1 Na at 2.90 Å and 3 Fe (1 at 2.96, 1 at 2.99 and 1 at 3.03 Å) [2 more Na at 3.03 to 3.10 Å]", "Na2": "5 O (4 at 2.32 to 2.39 and 1 at 2.75 Å) [distorted NaO₅ trigonal bipyramid]", "Na3": "4 O at 2.28 to 2.35 Å [NaO₄, with angles of 84 to 143°]", "Na4": "5 O at 2.30 to 2.41 Å [distorted NaO₅ square pyramid]", "Fe": "4 O (1 at 1.79, 2 at 1.80 and 1 at 1.81 Å) [FeO₄ tetrahedron, angles 100 to 128°]", "O1 and O3": "1 Fe at 1.79 to 1.80 Å and 5 Na at 2.30 to 2.44 Å", "O2": "1 Fe at 1.81 Å and 5 Na at 2.28 to 2.75 Å", "O4": "1 Fe at 1.80 Å and 5 Na (4 at 2.32 to 2.44 and 1 at 2.97 Å)"}, "lowest_mixture_of_other_formulas": [{"formula": "Na3FeO3", "space_group": "P2_1/c", "share_of_atoms": 0.778, "formation_energy_eV_per_atom": -1.695, "structure_is_from": "the Materials Project"}, {"formula": "Na2O2", "space_group": "P-62m", "share_of_atoms": 0.222, "formation_energy_eV_per_atom": -1.27, "structure_is_from": "the Materials Project"}], "energy_above_that_mixture_meV_per_atom": -12}, "measured": ["Measured at an unlisted temperature: a = 5.762 Å, b = 5.762 Å, c = 8.243 Å, α = 71.97°, β = 87.88° and γ = 69.34° (Angew. Chem. Int. ed. 39, 4162, 2000; COD 1522158). The relaxed volume is 2.0% smaller. In the measured cell, the relaxed fractional coordinates put every atom within 0.04 Å of its measured place.", "The measured magnetic order is antiferromagnetic, collinear, with a doubled cell, at 2 K, by neutron diffraction, on a powder (Jeannot et al., Journal of Solid State Chemistry, 2002).", "The measured ordered moment of its Fe atoms is 3.36 ± 0.12 μB, at 2 K, by neutron diffraction, on a powder (Jeannot et al., Journal of Solid State Chemistry, 2002).", "The measured Néel temperature is 16 K, on a powder (Jeannot et al., Journal of Solid State Chemistry, 2002).", "The measured quadrupole splitting of its Fe atoms is 0.41 mm/s, at 295 K, by Mössbauer spectroscopy, on a powder (Jeannot et al., Journal of Solid State Chemistry, 2002).", "A real order can be non-collinear, or repeat over a longer distance than any of the few arrangements that are calculated.", "An ordered moment that is measured by neutrons includes the orbital part, and in an antiferromagnet is lowered by zero-point fluctuations of the spins, while a calculated one is the spin within a sphere.", "Measured: volume 13.48 Å³/atom (diffraction)."], "structure": {"cell": {"a": 5.728, "b": 5.734, "c": 8.14, "alpha": 72.28, "beta": 88.15, "gamma": 69.52}, "sites": [["Na", "2i", 0.2093, 0.0967, 0.3652], ["Na", "2i", 0.2295, 0.7504, 0.1655], ["Na", "2i", 0.2614, 0.2977, 0.9814], ["Na", "2i", 0.2774, 0.4519, 0.567], ["Fe", "2i", 0.2796, 0.9085, 0.748], ["O", "2i", 0.0297, 0.1888, 0.615], ["O", "2i", 0.0984, 0.7443, 0.8918], ["O", "2i", 0.4744, 0.0671, 0.7991], ["O", "2i", 0.4946, 0.3364, 0.3278]], "relaxed_in": "r²SCAN+U (U = 2.5 eV on Fe)", "before_relaxation": {"source": "a measured one from the Crystallography Open Database", "space_group": "P-1", "cell": {"a": 5.762, "b": 5.762, "c": 8.243, "alpha": 71.97, "beta": 87.88, "gamma": 69.34}, "sites": [["Na", "2i", 0.2129, 0.0939, 0.3694], ["Na", "2i", 0.2298, 0.7479, 0.1658], ["Na", "2i", 0.2657, 0.292, 0.9835], ["Na", "2i", 0.28, 0.4502, 0.5679], ["Fe", "2i", 0.2786, 0.9083, 0.7482], ["O", "2i", 0.0282, 0.1901, 0.6164], ["O", "2i", 0.0979, 0.7429, 0.8938], ["O", "2i", 0.4729, 0.063, 0.7998], ["O", "2i", 0.4969, 0.335, 0.3292]]}}, "notes_on_the_results": {"notes": ["Through its 4 to 6 O, each Na shares a face with 0 to 1 Na, edges with 4 to 7 Na and 0 to 3 Fe, and corners with 6 to 9 Na (Na–O–Na 82 to 173°) and 0 to 4 Fe. Through its 4 O, Fe shares edges with 5 Na, and corners with 10 Na.", "The relaxed crystal is itself among the listed phases, one from the Materials Project, and the Materials Project or the COD lists a sample in its space group.", "Occupations of the d shells' natural orbitals, out of 1 for each spin, with U = 2.5 eV on Fe: Fe, majority 0.99 × 4, 0.67 and minority 0.36, 0.29, 0.27, 0.20, 0.18.", "The electrons with a U may settle in several states, and this is the lowest that a search found in this cell."]}, "run_times": {"relaxation_and_ground_state": ["r²SCAN+U single point, 29 runs: from 6 s (18 atoms, 48 k-points, spin-polarised) to 57 s (36 atoms, 96 k-points, spin-polarised) on 16 vCPUs (AMD EPYC), summing to 9.2 min.", "r²SCAN+U search for the lowest filling of the orbitals (18 atoms, 12 k-points, spin-polarised, light settings): 14 s on 4 vCPUs (AMD EPYC).", "r²SCAN+U search for the lowest filling of the orbitals (36 atoms, 8 k-points, spin-polarised, light settings): 13 s on 16 vCPUs (AMD EPYC).", "r²SCAN+U relaxation (18 atoms, 90 k-points, spin-polarised, 6 steps): 29 s on 16 vCPUs (AMD EPYC).", "r²SCAN+U single point with band energies, 2 runs (36 atoms, 96 k-points, spin-polarised): 41 s (bands at 15 k-points) and 82 s (bands at 84 k-points) on 16 vCPUs (AMD EPYC).", "Together these used 3.2 vCPU-hours."]}}